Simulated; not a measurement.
{"property": "adsorption energy", "adsorbate": "Mo(C6H6)2", "adsorbate_name": "bis(benzene)molybdenum", "adsorbate_formula": "C12H12Mo", "surface": "bare θ-TaN(0001), ending in Ta", "series": ["Adsorption of compounds of Mo on bare θ-TaN(0001), ending in Ta, changing the ligands"], "definition": "The energy of the slab with one adsorbate, less those of the relaxed clean slab and the free adsorbate, so that a negative one means binding. It has no zero-point, thermal or spin–orbit term.", "method": "Plane-wave PAW DFT, with a dipole correction and Gaussian smearing of 0.2 eV, extrapolated to none. r²SCAN+rVV10 relaxed the slabs at a cutoff of 570 eV with a shifted 2×2 mesh, and their energies are single points with a shifted 3×3 mesh. rev-vdW-DF2 and vdW-DF2 each relaxed the lowest structure and its references again, with no search of its own (so a looser form may be lower in it) and with the slab scaled to its own lattice, at 510 eV (570 for vdW-DF2). The free adsorbate is in a box, at Γ with 0.01 eV of smearing, relaxed from a conformer that the learned potential OrbMol chose. The DFT code's cutoffs are the middle of a smooth edge, and its single points have its search for lower electronic states. The slab's runs have no spin, and that with the adsorbate was tested for a magnetic state.", "slab": "The slab was cut from the bulk crystal, with 7 atomic layers, and Ta outermost on both sides. The lowest 3 are held at the bulk's places. Its cell has 48 Ta and 36 N, and one adsorbate on one side, which is 1.12 per nm².", "search": "The learned potential PET-MAD with D3 and another learned potential proposed poses from 240 starts and 48 further moves. DFT took a few steps in 14 trials, and went on to relax 2. The search was for the whole molecule, and didn't look for its reactions, whose products may lie much lower. A further search with PET-MAD, from 80 more starts, let the molecule's ligands slip on its metal, and DFT's trials include its best whole poses. Starts were put in contact, so a barrier may lie between the gas and a structure here.", "known_errors": "Against 5 measured energies of small molecules on RuO₂, IrO₂ and TiN, r²SCAN+rVV10 failed our check. It missed them by 0.47 eV on average (41% of their mean), mostly binding too strongly. The other methods' errors in the energies were 31% in rev-vdW-DF2, 17% in vdW-DF2 and 36% in RPBE. None of those adsorbates had Mo. Against the RPA on its own structures, on Cu, Ru, Mo and TiN, r²SCAN+rVV10 bound molecules more strongly by 0.42 eV on average (44%, in 38 cases), and atoms and radicals by 0.45 eV (12%, in 17). rev-vdW-DF2 did so by 21% and 13%. In 70 random cases, two searches that were at least as thorough as this one differed by over 0.05 eV in five (by up to 1.2 eV, or about 50%), and in a sixth only one of them found a minimum with the molecule whole. So a lower structure is missed in a few per cent or more. In 25 cases, 1.3 to 2 times the area moved the energy by 0.02 eV on average (1%), and 0.19 at most. On ten metallic faces two more held layers moved CO's and O's energies by 0.06 eV on average (2%), and by 0.13 at most.", "notes": ["A ligand has slipped or loosened, so that 6 of the molecule's 12 Mo–C bonds are still near a normal length.", "θ-TaN has the structure of WC, and isn't the usual hexagonal phase, ε. Barrier films are mostly cubic or amorphous.", "The energies here count from a higher, metastable form."], "doubts": ["Some of these results are doubtful; see the notes after them."], "adsorption_energy_eV": {"r²SCAN+rVV10": -5.68, "rev-vdW-DF2": -5.05, "vdW-DF2": -2.67}, "agreement": "The 3 functionals agree on the sign. They span 3.01 eV, or 53% of r²SCAN+rVV10's value.", "in_r²SCAN+rVV10": {"geometry": {"about": "A bond here is a distance within 0.4 Å of the sum of two covalent radii, or 0.3 Å with H.", "binding": "Its Mo is bonded to 3 Ta of the surface; 6 of its C are each bonded to 1 Ta of the surface; 3 of its C are each bonded to 3 Ta of the surface; 2 of its H are each bonded to 1 Ta of the surface. Within the adsorbate 6 Mo–C bonds opened.", "bonds_to_the_surface": {"adsorbate Mo (which had bonds to 12 C) to surface Ta (which had 3 N among its neighbours)": {"ang": [2.65, 2.79, 2.89], "bond_index_ICOBI": [0.79, 0.66, 0.31]}, "adsorbate C (which had bonds to 2 C, 1 H and 1 Mo) to surface Ta (which had 3 N among its neighbours)": {"ang": [2.14, 2.18, 2.25, 2.33, 2.34, 2.36, 2.43, 2.45, 2.46, 2.53, 2.54, 2.55, 2.55, 2.6, 2.71], "bond_index_ICOBI": [0.56, 0.63, 0.44, 0.32, 0.42, 0.29, 0.3, 0.25, 0.25, 0.27, 0.24, 0.23, 0.22, 0.22, 0.2]}, "adsorbate H (which had bonds to 1 C) to surface Ta (which had 3 N among its neighbours)": {"ang": [2.08, 2.28], "bond_index_ICOBI": [0.1, 0.05]}}, "height_of_its_lowest_C_over_the_outermost_Ta_ang": 1.79, "its_most_changed_bonds_free_and_adsorbed_ang": {"Mo–C": [[2.277, 4.69], [2.277, 4.628], [2.277, 3.841], [2.276, 3.526]], "C–C": [[1.417, 1.519], [1.417, 1.518], [1.417, 1.507], [1.417, 1.499]], "C–H": [[1.083, 1.148], [1.083, 1.127], [1.083, 1.114], [1.083, 1.11]]}, "largest_move_in_the_slab_but_for_H_ang": {"Ta": 0.09}, "shortest_distance_to_its_periodic_images_ang": 2.09}, "parts_of_the_energy_eV": {"straining_the_slab": 0.31, "straining_the_adsorbate": 10.23, "between_its_periodic_images_without_the_slab": 0.0, "joining_the_two_in_those_shapes": -16.22}, "rVV10's_term_within_the_whole_eV": -1.39, "bader_charges_e": {"net_on_the_adsorbate's_atoms": -2.98, "at_its_closest_bonds_before_and_after": {"adsorbate Mo (which had bonds to 12 C)": [1.01, 0.57], "adsorbate C (which had bonds to 2 C, 1 H and 1 Mo)": [-0.11, -0.27], "adsorbate H (which had bonds to 1 C)": [0.03, -0.05], "surface Ta (which had 3 N among its neighbours)": [0.79, 1.12]}}, "dipole_of_the_free_adsorbate_debye": 0.0, "work_function_clean_and_covered_eV": [5.23, 3.42], "d_band_centre_of_the_clean_site_from_the_fermi_level_eV": {"Ta": 1.42}, "other_relaxed_structures": [{"binding": "Its Mo is bonded to 1 Ta of the surface; 1 of its C is bonded to 3 Ta of the surface; 2 of its C are each bonded to 1 Ta of the surface; 2 of its C are each bonded to 2 Ta of the surface; 5 of its H are each bonded to 1 Ta of the surface. Within the adsorbate 2 Mo–C bonds opened.", "closest_bonds": ["adsorbate Mo (which had bonds to 12 C) to surface Ta (which had 3 N among its neighbours), 2.84 Å", "adsorbate C (which had bonds to 2 C, 1 H and 1 Mo) to surface Ta (which had 3 N among its neighbours), 2.22 Å"], "energy_from_the_same_zero_eV": -4.95}], "structure": {"about": "In Å, from the slab's nearest atom, with z along the outward normal.", "cell_ang": [[10.15, 0.0, 0.0], [-5.075, 8.79, 0.0], [0.0, 0.0, 30.0]], "adsorbate": ["Mo 3.31 2.76 2.22", "C 5.34 3.36 2.33", "C 6.78 3.26 1.86", "C 7.60 4.49 2.14", "C 6.89 5.76 1.88", "C 5.49 5.92 2.28", "C 4.73 4.71 2.29", "H 5.20 2.79 3.29", "H 7.25 2.34 2.27", "H 8.38 4.45 2.89", "H 7.52 6.63 2.18", "H 5.17 6.78 2.86", "H 3.79 4.83 2.85", "C 1.17 3.50 2.97", "C 0.16 2.66 2.24", "C 0.69 1.30 1.82", "C 1.98 0.94 2.50", "C 2.34 1.56 3.75", "C 1.93 2.89 4.00", "H 0.94 4.56 3.06", "H -0.78 2.57 2.81", "H -0.12 0.51 2.02", "H 2.28 -0.09 2.43", "H 2.99 1.02 4.44", "H 2.32 3.44 4.85"], "nearest_atoms_of_the_slab": ["Ta 0.00 0.00 0.00", "Ta 7.70 4.39 0.00", "Ta 0.09 2.92 0.07", "Ta 5.10 5.88 0.07", "Ta 7.67 7.27 0.00", "Ta 5.21 2.91 0.04", "Ta 7.62 1.48 0.01", "Ta 2.60 1.38 0.07", "Ta 2.61 4.41 0.08", "N 0.89 1.44 -1.44", "Ta 0.10 5.85 0.00", "N 5.96 4.39 -1.45", "N 3.44 2.90 -1.40", "Ta -2.53 -1.45 -0.01", "Ta 5.09 -0.04 0.01", "N 8.52 5.86 -1.47", "N 8.53 2.93 -1.46", "N 5.95 7.32 -1.46", "N -1.67 0.00 -1.45", "N 5.96 1.45 -1.45"]}}, "as_the_other_functionals_relaxed_it": {"rev-vdW-DF2": {"lattice_longer_by_percent": 0.3, "bond_from_its_Mo_to_Ta_ang": 2.65}, "vdW-DF2": {"lattice_longer_by_percent": 2.7, "binding": "Its Mo is bonded to 3 Ta of the surface; 5 of its C are each bonded to 1 Ta of the surface; 2 of its C are each bonded to 2 Ta of the surface; 1 of its C is bonded to 3 Ta of the surface; 1 of its H is bonded to 1 Ta of the surface. Within the adsorbate 7 Mo–C bonds opened.", "bond_from_its_Mo_to_Ta_ang": 2.67}}, "orbital_levels_from_the_vacuum_eV": {"about": "An empty level within 1.2 eV of the vacuum is left out.", "r²SCAN+rVV10": {"free_adsorbate": {"highest_filled": -3.15, "lowest_empty": -1.27}}}, "notes_on_the_results": {"doubts": ["It counts as whole, but has 6 Mo–C bonds stretched by over 18%, and so has gone part of the way to a reaction."]}, "runs_below": "They are those on the slab with its adsorbate, and any that ran out of memory. The references' had like inputs, and are left out with their warnings. The first steps were stopped after six on purpose, which the DFT code can call a failure.", "run_times": ["relaxations with a learned potential, and not DFT (109 atoms): 37 s on one shared H100.", "search for poses with the learned potential PET-MAD-S 1.6.0 and D3, 2 runs (109 atoms): 1,140 to 1,456 s each on 16 vCPUs (AMD EPYC).", "r²SCAN+rVV10 first steps from several poses in the DFT code, 4 runs (109 atoms): 780 to 2,082 s each on 8 vCPUs (AMD EPYC, Intel Xeon).", "r²SCAN+rVV10 relaxation, 3 runs (109 atoms): 328 to 1,164 s each on 8 vCPUs (AMD EPYC, Intel Xeon).", "r²SCAN+rVV10 single point (109 atoms): 4,433 s on 16 vCPUs (AMD EPYC).", "r²SCAN+rVV10 single point (109 atoms): 1,365 s on 8 vCPUs (Intel Xeon).", "run in the DFT code that needed more memory: 762 s on 8 vCPUs (AMD EPYC).", "rev-vdW-DF2 relaxation (109 atoms): 791 s on 8 vCPUs (Intel Xeon).", "rev-vdW-DF2 single point (109 atoms): 466 s on 8 vCPUs (Intel Xeon).", "vdW-DF2 relaxation (109 atoms): 1,162 s on 8 vCPUs (Intel Xeon).", "vdW-DF2 single point (109 atoms): 290 s on 8 vCPUs (Intel Xeon)."]}